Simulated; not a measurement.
{"formula": "LiFeAs", "space_group": "P4/nmm", "property": "band gap", "method": {"name": "HSE06, without phonons or spin–orbit coupling", "program": "dft", "known_error": "In our tests on 44 magnetic insulators of 3d metals, HSE06 missed the measured gap, mostly an edge of absorption, by 0.7 eV on average, and was usually too wide."}, "notes": ["Whether the gap is direct is judged in the zone of the magnetic cell, which is twice as large as the crystal's primitive cell and folds its bands.", "HSE06 can open a false gap in a magnetic chalcogenide, pnictide or intermetallic compound of V, Cr, Fe, Co or Ni that is really a metal, or make a real gap far too wide: in one of our tests three times the measured one.", "The remaining notes are on the crystal's structure and ground state.", "In square sheets of Fe in tetrahedra, r²SCAN gives moments that are too large, and often a gap. Real crystals with such sheets are mostly metals, with smaller moments or, as in FeSe and LiFeAs, no magnetic order.", "r²SCAN can give a metal moments that are too large, or that the real one lacks, and can choose the wrong order."], "caution": "The crystal's structure or ground state is in some doubt; see the notes after the results.", "values": {"band_gap_eV": 0.64, "gap_type": "indirect", "least_direct_gap_eV": 1.02}, "structure": {"origin_choice": 2, "cell": {"a": 3.864, "c": 6.322}, "sites": [["Li", "2c", 0.25, 0.25, 0.3425], ["Fe", "2a", 0.75, 0.25, 0], ["As", "2c", 0.25, 0.25, 0.7628]], "relaxed_in": "r²SCAN", "starting_structure": "a measured one from the Crystallography Open Database"}, "ground_state": {"method": "r²SCAN", "program": "dft", "energy_above_hull_meV_per_atom": 0, "band_gap_eV": 0.0, "magnetic_order": "antiferromagnetic"}, "notes_on_the_results": {"notes": ["The structure was relaxed as a metal's, since r²SCAN leaves it no gap.", "The remaining notes are on the crystal's structure and ground state.", "Its volume ends 5% larger than in the measured structure from which it began, which is beyond the usual error.", "Learned potentials relaxed some other structures of this formula and put them higher, and DFT didn't calculate them, so one may still be lower.", "In its magnetic order, a distortion strains the crystal by up to 2.1%, which is averaged out in the structure that is given."]}, "run_times": {"this_property": ["HSE06 single point with band energies (12 atoms, 75 k-points, bands at 5 k-points, spin-polarised): 34 s on 16 vCPUs (AMD EPYC).", "HSE06 single point (12 atoms, 75 k-points, spin-polarised): 70 s on 16 vCPUs (AMD EPYC).", "Together these used 28 vCPU-minutes."]}}